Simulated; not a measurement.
{"series": "The residual resistivity of CoSi2 (fluorite) with Cl on sites of Co", "what_changes": "their number", "about": "These values are gathered from the members' own records, and the series may have further members that aren't given here. A pair of members is compared in the methods that have both. The methods disagree on it if two put it in opposite orders, each by more than any stated margin, and it's otherwise too close to tell if one is within that margin. Signs are counted likewise. A percentage is null where the mean size is within the margin. Agreement between methods doesn't show that they're right.", "quantities": [{"quantity": "the residual resistivity, in µΩ·cm", "methods_and_checks": ["The Kubo–Greenwood formula on plane-wave DFT in VASP, with our own extrapolation from an added scattering rate η to none, in three random supercells of about 200 sites, with their atoms at rest after relaxations by a learned potential and then PBEsol. The cells' scatter leaves a value unsure by several per cent or more, in all the methods alike, so close members' order is unsure. We didn't calculate whether a crystal would hold so much disorder. We compared about 680 of our results with about 3 defects for each 100 sites, in PBEsol, with the dilute limit by another method and program, which they needn't match exactly. In hosts with ample carriers, about 530 defects with no spin gave a median of 0.99 times that limit, with four fifths between 0.78 and 1.22 times, and all between 0.3 and 2.5. Another 70 weak scatterers, whose limit is under 5 µΩ·cm, gave 0.8 to 2.3 times, and 34 that were run with spin 0.2 to 1.9. In semimetals and other hosts with few carriers, 46 gave 0.1 to 3.3 times. That leaves out the cases that we call unresolved and ten whose guests lay in another place, and no larger amount was compared. The functionals share these errors, so their spread is no bound on them. This method narrowly passed its lab check on crystals. r²SCAN (or PBEsol, for three with moments) was off by a factor of 1.32 on average, where our limit for passing is 1.35, against the measured residual resistivities of 21 crystals with 2 to 26% of vacancies or solutes. It gave 0.6 to 1.3 times the measured value, but 3.5 times for one nitride whose perfect crystal is unstable. It put in the right order all ten pairs that differ only in amount, and whose measured values differ by over 20%. None had interstitials or exchanged atoms, and none was of NiAl, TiN, Ru, Mo, Rh or Ir."], "members": [{"member": "2.9 for each 100 of all its sites, which is 9% of its Co sites", "note": "In the relaxation up to 5 of a cell's atoms on sites moved by over 0.6 Å, so many of its defects may have changed their form, and the name says only how they began.", "r²SCAN": 81.0, "PBEsol": 78.9, "LDA": 77.9}, {"member": "5.8 for each 100 of all its sites, which is 17% of its Co sites", "note": "In r²SCAN the cells differ so much that the value is over 15% unsure. In the relaxation up to 19 of a cell's atoms on sites moved by over 0.6 Å, so many of its defects may have changed their form, and the name says only how they began. A relaxation stopped early, with forces of up to 0.22 eV/Å and pressures of up to 0.5 GPa.", "r²SCAN": 224.0, "PBEsol": 204.0, "LDA": 199.0}, {"member": "12.1 for each 100 of all its sites, which is 36% of its Co sites", "note": "Above about 300 µΩ·cm, localisation and the functionals' too small gaps matter, so the true value may be far higher. In the relaxation up to 66% of a cell's atoms on sites moved by over 0.6 Å, so the lattice has partly rebuilt itself, and the name says only how it began. A cell changed its shape by 9%, which a film's surroundings might not allow. A relaxation stopped early, with forces of up to 0.32 eV/Å and pressures of up to 0.3 GPa.", "r²SCAN": 511.0, "PBEsol": 430.0, "LDA": 419.0}], "agreement": {"margin": 2.0, "all methods": {"on_each_member's_sign": {"agree": 3, "disagree": 0}, "on_each_pair's_order": {"agree": 3, "disagree": 0}}, "PBEsol against r²SCAN": {"on_each_member's_sign": {"agree": 3, "disagree": 0}, "on_each_pair's_order": {"agree": 3, "disagree": 0}, "mean_difference": -34.4, "mean_absolute_difference_as_percent_of_the_mean_size": 12.6, "mean_absolute_difference_in_changes_between_members_as_percent_of_their_mean_size": 18.3}, "LDA against r²SCAN": {"on_each_member's_sign": {"agree": 3, "disagree": 0}, "on_each_pair's_order": {"agree": 3, "disagree": 0}, "mean_difference": -40.0, "mean_absolute_difference_as_percent_of_the_mean_size": 14.7, "mean_absolute_difference_in_changes_between_members_as_percent_of_their_mean_size": 20.7}}}]}